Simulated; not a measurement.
{"formula": "C14H11N3O2", "space_group": "P-1", "property": "relaxed structure and formation energy", "method": {"name": "r²SCAN+rVV10", "program": "dft", "known_error": "On molecular and organic crystals with hydrogen in our tests, none with a Hubbard U, it put 14 formation energies 0.1 eV per atom below their measured enthalpies, and made volumes 5% too small, on average. Its competing phases and elements may have used any of our builds. Put on one zero, their energies agreed within 0.13 meV per atom in nine of ten, but about one magnetic run in fifty ended in another state."}, "notes": ["The hull is built from a list of measured and predicted phases of these elements, in the same method. Most of those were relaxed by a learned potential and then loosely by DFT, which in a few left the potential's cell as it was.", "The formation energy leaves out zero-point energy, which matters with so much hydrogen.", "The cohesive energy is relative to free atoms, and not to free molecules.", "An organic compound can lie far above the hull and still keep, since its bonds change only over high barriers.", "The groups are judged by their atoms' distances, and leave out bonds to metals.", "A label such as C1 counts that element's sites, in the structure's order.", "The formation energy is relative to graphite, H₂ molecules, O₂ molecules and N₂ molecules.", "Our list of phases has no other structure of this formula, so none was compared.", "In a crystal of molecules, the gap in r²SCAN+rVV10 was typically 35 to 45% narrower than by G₀W₀ in our tests."], "structure": {"cell": {"a": 7.716, "b": 8.264, "c": 9.827, "alpha": 84.89, "beta": 82.41, "gamma": 71.36}, "sites": [["C", "2i", 0.0231, 0.3999, 0.1739], ["C", "2i", 0.0515, 0.2881, 0.0694], ["C", "2i", 0.0904, 0.7687, 0.9576], ["C", "2i", 0.0998, 0.7669, 0.3945], ["C", "2i", 0.1177, 0.9195, 0.3322], ["C", "2i", 0.1472, 0.5427, 0.7489], ["C", "2i", 0.2514, 0.6201, 0.3774], ["C", "2i", 0.2609, 0.708, 0.8817], ["C", "2i", 0.282, 0.9263, 0.255], ["C", "2i", 0.2928, 0.5945, 0.777], ["C", "2i", 0.4148, 0.6295, 0.2984], ["C", "2i", 0.4341, 0.781, 0.2365], ["C", "2i", 0.4399, 0.3646, 0.3805], ["C", "2i", 0.4755, 0.82, 0.5875], ["H", "2i", 0.0262, 0.2402, 0.5451], ["H", "2i", 0.0031, 0.0365, 0.3434], ["H", "2i", 0.0734, 0.8552, 0.0385], ["H", "2i", 0.135, 0.4417, 0.1966], ["H", "2i", 0.1849, 0.2443, 0.0102], ["H", "2i", 0.1681, 0.4618, 0.6631], ["H", "2i", 0.291, 0.047, 0.2073], ["H", "2i", 0.3392, 0.8468, 0.5539], ["H", "2i", 0.4626, 0.8982, 0.6746], ["H", "2i", 0.4353, 0.142, 0.4953], ["H", "2i", 0.4403, 0.2125, 0.8243], ["O", "2i", 0.3679, 0.9206, 0.9357], ["O", "2i", 0.4396, 0.336, 0.0777], ["N", "2i", 0.2726, 0.4539, 0.4275], ["N", "2i", 0.4073, 0.7683, 0.9152], ["N", "2i", 0.4662, 0.5365, 0.6985]], "relaxed_in": "r²SCAN+rVV10", "before_relaxation": {"source": "a measured one from the Crystallography Open Database", "space_group": "P-1", "cell": {"a": 7.747, "b": 8.253, "c": 10.23, "alpha": 86.58, "beta": 82.2, "gamma": 71.91}, "sites": [["C", "2i", 0.0209, 0.4, 0.1771], ["C", "2i", 0.0488, 0.2925, 0.0722], ["C", "2i", 0.0922, 0.7625, 0.9565], ["C", "2i", 0.1011, 0.7545, 0.3974], ["C", "2i", 0.1137, 0.904, 0.3359], ["C", "2i", 0.1473, 0.5462, 0.7472], ["C", "2i", 0.2542, 0.6103, 0.3792], ["C", "2i", 0.26, 0.7053, 0.882], ["C", "2i", 0.2725, 0.9132, 0.2576], ["C", "2i", 0.2918, 0.5967, 0.7765], ["C", "2i", 0.4118, 0.6218, 0.2996], ["C", "2i", 0.4257, 0.7716, 0.2374], ["C", "2i", 0.4463, 0.3596, 0.3801], ["C", "2i", 0.4636, 0.8238, 0.5919], ["H", "2i", 0.005, 0.251, 0.548], ["H", "2i", 0.011, 0.005, 0.347], ["H", "2i", 0.077, 0.836, 0.032], ["H", "2i", 0.122, 0.434, 0.198], ["H", "2i", 0.16, 0.257, 0.022], ["H", "2i", 0.165, 0.477, 0.671], ["H", "2i", 0.276, 0.021, 0.215], ["H", "2i", 0.3496, 0.837, 0.5551], ["H", "2i", 0.4365, 0.8875, 0.6738], ["H", "2i", 0.4545, 0.1323, 0.4718], ["H", "2i", 0.468, 0.223, 0.816], ["O", "2i", 0.3714, 0.917, 0.9348], ["O", "2i", 0.4433, 0.3403, 0.0768], ["N", "2i", 0.2804, 0.4449, 0.4285], ["N", "2i", 0.4077, 0.7648, 0.9155], ["N", "2i", 0.4654, 0.5414, 0.6987]]}}, "values": {"formation_energy_eV_per_atom": -0.024, "energy_above_hull_meV_per_atom": 316, "cohesive_energy_eV_per_atom": 5.15, "band_gap_eV": 2.11, "gap_is_direct": true, "least_direct_gap_eV": 2.11, "density_g_per_cm3": 1.43, "volume_Å3_per_atom": 9.8, "magnetic_order": "none", "covalent_groups_of_non_metals_per_formula_unit": {"C14H11N3O2": 1}, "dimensions_of_bonding": 0, "is_polar": false, "nearest_neighbours_Å": {"C–H": 1.08, "O–N": 1.23, "C–N": 1.31}, "neighbours": {"C1, C2, C3, C4, C5, C6, C9 and C12": "1 H at 1.08 to 1.09 Å and 2 C at 1.38 to 1.40 Å (C–C–C 116 to 122°)", "C7, C8, C10 and C11": "1 N at 1.38 to 1.46 Å and 2 C at 1.39 to 1.41 Å", "C13": "2 N at 1.31 and 1.38 Å and 1 C at 1.48 Å", "C14": "3 H at 1.09 Å and 1 C at 1.48 Å", "H1, H2, H3, H4, H5, H6, H7, H8, H9, H10 and H11": "1 C at 1.08 to 1.09 Å", "O1 and O2": "1 N at 1.23 Å", "N1": "2 C at 1.31 and 1.38 Å (106° apart)", "N2": "2 O at 1.23 Å (124° apart) and 1 C at 1.46 Å", "N3": "3 C (1 at 1.38, 1 at 1.39 and 1 at 1.41 Å)"}, "lowest_mixture_of_other_formulas": [{"formula": "C", "share_of_atoms": 0.45}, {"formula": "NH3·H2O", "space_group": "Pbca", "share_of_atoms": 0.233, "formation_energy_eV_per_atom": -0.675}, {"formula": "NH4CH2O2N", "space_group": "Ibam", "share_of_atoms": 0.183, "formation_energy_eV_per_atom": -0.731, "structure_is_from": "the Materials Project"}, {"formula": "NH3", "space_group": "P2_13", "share_of_atoms": 0.133, "formation_energy_eV_per_atom": -0.365, "structure_is_from": "the Materials Project"}], "energy_above_that_mixture_meV_per_atom": 316}, "measured": ["Measured at 150 K: a = 7.747 Å, b = 8.253 Å, c = 10.230 Å, α = 86.58°, β = 82.20° and γ = 71.91° (Crawford et al., Dalton transactions, 2010; COD 7025864). The relaxed volume is 4.6% smaller. In the measured cell, the relaxed fractional coordinates put every atom but H within 0.15 Å of its measured place, and every H within 0.28 Å. A measured place of H is often rough, above all where it was found with X-rays, which hardly see H and put it too near the atom that it is bonded to."], "notes_on_the_results": {"notes": ["DFT reaches this structure both by itself and after a learned potential has taken the relaxation's first steps. No distortion of lower symmetry was looked for, except any that an order of spins or orbitals brings, so the crystal may be unstable against one.", "The strongest bonds, judged by their lengths, form separate C₁₄H₁₁O₂N₃ groups, and the shortest contact between those is H–H at 2.24 Å. Between atoms other than H it is C–O at 3.11 Å.", "No moments survive from a start with parallel spins.", "The band gap is direct, at the zone-boundary point k = (0.5, 0.5, 0). The conduction bands are as low at the zone-boundary point k = (0.5, 0, 0), to within 0.01 eV. Here k is in the reciprocal axes of the conventional cell."]}, "run_times": {"relaxation_and_ground_state": ["The learned potential PET-MAD, first guess at the structure, which DFT may not use (60 atoms): 52 s on 4 vCPUs (AMD EPYC).", "r²SCAN+rVV10 single point, 2 runs (60 atoms, 18 k-points, spin-polarised): 12 to 14 s each on 16 vCPUs (AMD EPYC).", "r²SCAN+rVV10 relaxation, 4 runs (60 atoms): from 9 s (18 k-points, 2 steps) to 35 s (18 k-points, 16 steps) on 16 vCPUs (AMD EPYC), summing to 94 s.", "r²SCAN+rVV10 single point with band energies, 3 runs (60 atoms, 18 k-points): from 13 s (bands at 15 k-points) to 26 s (bands at 95 k-points) on 16 vCPUs (AMD EPYC), summing to 57 s.", "Together these used 51 vCPU-minutes."]}}